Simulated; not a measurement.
{"property": "core-level binding energies and their shifts (XPS)", "surface": "bare Au(111)", "species": "What this step leaves on the surface.", "step": "Dissociative adsorption, on bare Au(111): SiH₂Cl₂ dissociates at its bond to Cl", "equation": "SiH₂Cl₂ → SiH₂Cl* + Cl*", "notation": "A star marks what is bound to the surface.", "molecules": ["SiH₂Cl₂, dichlorosilane (DCS)"], "structure_from": "r²SCAN+rVV10 in our DFT code relaxed it, after a search with a learned potential. In that functional the step's energy is -0.17 eV, where a negative one is downhill. That doesn't show that the step occurs, and the product may have lower forms.", "series": ["Core levels after a step on several surfaces: SiH₂Cl₂ dissociates at its bond to Cl, changing the surface"], "slab": "The slab was cut from the bulk crystal, with 4 atomic layers. The lowest 2 are held at the bulk's places. Here its cell has 64 Au, Si, 2 H and 2 Cl in all, on 1.16 nm², which makes 0.86 of the added species per nm². The slab lacks the real face's herringbone reconstruction.", "definition": "A binding energy is the energy that takes one electron out of that atom's core shell, with the other electrons relaxed and the nuclei held, as in the main line of an X-ray photoelectron spectrum (XPS). It counts from the Fermi level. For a shift from a gas, the clean face's work function is added. A shift is this line less the other, so that a positive one is a higher binding energy. Its initial-state part is the change in the depth of the shell's Kohn–Sham level without a hole, and its final-state part is the rest, which is negative where the hole is better screened. Satellites, multiplets and vibrations are left out.", "method": "Plane-wave PAW DFT in VASP 6.6.1, in r²SCAN, RPBE and PBEsol, all on that one structure, with a cutoff of 450 eV, real-space projectors, Gaussian smearing of 0.15 eV, a shifted 4×4 mesh, and the Coulomb kernel cut off across the vacuum. The PAW files are Au, Si_GW, H and Cl_GW. Each energy is the difference of two self-consistent total energies, with and without the hole (ΔSCF). The hole is spherical and has no spin, and the rest of the core is frozen. The runs have no spin. The electron goes to the Fermi level. Our own classical correction, for a charge and its mirror image with the calculated dipole, takes out the repulsion of the hole's periodic images. Charges are Bader's, from critic2, and count the hole's own. They're only a rough guide to a shift, since a hole makes its atom's basin swell, and the border between two atoms of one element moves easily. So a species' gain of Bader electrons overstates what the hole draws from the slab, most of all where its atom is bonded to the surface. A bond here is a distance within about 0.4 Å of the sum of two covalent radii. For H that is 0.3 Å, so a line's fragment may be named without an H that bridges to the surface.", "scale": "The calculation gives only differences, so each functional is made to match one measured line of each element, which no shift depends on: Si 2p3/2 at 107.1 eV in SiH4 gas (our estimate from the 107.3 eV that Ozaki et al., 2016 give for Si 2p, which we take for the doublet's centre); Cl 2p3/2 at 207.39 eV in HCl gas (as given by Beach, 1985); Au 4f7/2 at 84 eV from the Fermi level in gold (as given by the X-Ray Data Booklet).", "known_errors": "Our lab check was on faces of metals, clean and with atoms or small molecules. r²SCAN missed 19 measured shifts of the substrate's own top atoms by 0.07 eV on average, or 20% of their mean size (RPBE by 0.06 eV and PBEsol by 0.06 eV), and by 0.1 at most, and had the right sign in 15 of the 15 of 0.2 eV or more. It missed 34 binding energies by 0.20 eV on average, or 0.05% (RPBE by 0.26 eV and PBEsol by 0.27 eV), and by 0.7 at most. In a change of those from one species or surface to another it missed by 0.29 eV, or 23% of the changes' mean size. That met our own marks. It had no case like this one, with such a species on this sort of substrate, so these values' errors may be larger. On the molecules by which we chose the PAW files, r²SCAN's shifts differed on average from those of all-electron PySCF, whose whole core relaxes, by 0.18 eV for Si (7%; 6 molecules; 0.11 eV in the final-state part alone), 0.09 eV for Cl (3%; 7 molecules; 0.03 eV in the final-state part alone) and 0.02 eV for Au (3%; 3 molecules; 0.05 eV in the final-state part alone). In tests on Al, Cu or Ru, a line moved by 0.02 eV on average and 0.07 at most with the holes twice as far apart, at the same coverage (6 holes, in PBEsol); by 0.01 eV on average and 0.02 at most with a finer k-mesh (6 holes, in PBEsol); by 0.04 eV on average and 0.14 at most with a cutoff of 600 eV and exact projectors (6 holes, in r²SCAN). At the top of a tall species the holes' distance moved one by 0.11 eV. No thicker slab of a metal was tested. No shift of a surface species from a free molecule was checked against measurements, and such a one also has the error of the face's vacuum level. The lines are for this coverage, and include the field of the species in the other cells. In three PBEsol tests outside metals, a quarter of the coverage moved a line by 0.14 to 0.37 eV, or 14 to 27% of the species' change to the vacuum level. A line also depends on its structure: bonds 0.02 Å shorter moved one molecule's Hf 4f by 0.22 eV.", "substrate": {"about": "Its own lines are of a hole in a supercell of 64 atoms of the bulk crystal, at the slab's calculated lattice. The scales' crystals have lattices of their own, so even a pure metal's line can differ a little from the one that sets its scale.", "binding_energy_eV": {"Au 4f7/2": {"r²SCAN": 83.94, "RPBE": 83.94, "PBEsol": 83.94}}, "clean_face's_work_function_eV": {"r²SCAN": 5.2, "RPBE": 4.98, "PBEsol": 5.29}, "work_function_with_the_species_in_r²SCAN_eV": 5.39}, "lines": [{"line": "Si 2p3/2", "atom": "Si1", "which_is": "Si in ClH2Si, bonded to 2 H and Cl, and to Au of the surface", "atoms_like_it_with_itself": 1, "bond_lengths_ang": {"H": [1.48, 1.48], "Cl": [2.08], "surface Au": [2.36]}, "height_over_the_clean_face's_outermost_heavy_atom_ang": 2.5, "binding_energy_eV": {"r²SCAN": 100.05, "RPBE": 100.07, "PBEsol": 100.05}, "shifts": [{"from": "free SiH2Cl2's Si bonded to 2 H and 2 Cl", "eV": {"r²SCAN": -3.6, "RPBE": -3.64, "PBEsol": -3.39}, "initial-state_part_in_r²SCAN_eV": -0.54, "final-state_part_in_r²SCAN_eV": -3.06}], "in_r²SCAN": {"bader_charge_without_and_with_the_hole_e": [2.44, 1.4], "species'_gain_of_bader_electrons_with_the_hole": 1.12, "correction_for_the_hole's_images_already_included_eV": -0.03}}, {"line": "Cl 2p3/2", "atom": "Cl2", "which_is": "Cl, bonded to 3 Au of the surface", "atoms_like_it_with_itself": 1, "bond_lengths_ang": {"surface Au": [2.63, 2.64, 2.64]}, "height_over_the_clean_face's_outermost_heavy_atom_ang": 1.9, "binding_energy_eV": {"r²SCAN": 197.4, "RPBE": 197.51, "PBEsol": 197.54}, "shifts": [{"from": "free SiH2Cl2's Cl bonded to Si", "eV": {"r²SCAN": -3.86, "RPBE": -3.9, "PBEsol": -3.62}, "initial-state_part_in_r²SCAN_eV": -0.09, "final-state_part_in_r²SCAN_eV": -3.77}], "in_r²SCAN": {"bader_charge_without_and_with_the_hole_e": [-0.43, 0.02], "species'_gain_of_bader_electrons_with_the_hole": 0.59, "correction_for_the_hole's_images_already_included_eV": -0.01}}, {"line": "Cl 2p3/2", "atom": "Cl3", "which_is": "Cl in ClH2Si, bonded to Si", "atoms_like_it_with_itself": 1, "bond_lengths_ang": {"Si": [2.08]}, "height_over_the_clean_face's_outermost_heavy_atom_ang": 3.1, "binding_energy_eV": {"r²SCAN": 198.73, "RPBE": 198.77, "PBEsol": 198.69}, "shifts": [{"from": "free SiH2Cl2's Cl bonded to Si", "eV": {"r²SCAN": -2.53, "RPBE": -2.64, "PBEsol": -2.47}, "initial-state_part_in_r²SCAN_eV": -0.12, "final-state_part_in_r²SCAN_eV": -2.41}], "in_r²SCAN": {"bader_charge_without_and_with_the_hole_e": [-0.75, -0.04], "species'_gain_of_bader_electrons_with_the_hole": 0.65, "correction_for_the_hole's_images_already_included_eV": -0.08}}, {"line": "Au 4f7/2", "atom": "Au4", "which_is": "surface Au bonded to 9 Au, and to Si of the species", "atoms_like_it_with_itself": 1, "bond_lengths_ang": {"Au": "2.89 to 3.00", "species Si": [2.36]}, "height_over_the_clean_face's_outermost_heavy_atom_ang": 0.1, "binding_energy_eV": {"r²SCAN": 84.27, "RPBE": 84.27, "PBEsol": 84.26}, "shifts": [{"from": "the substrate's own line", "eV": {"r²SCAN": 0.33, "RPBE": 0.32, "PBEsol": 0.32}, "initial-state_part_in_r²SCAN_eV": 0.53, "final-state_part_in_r²SCAN_eV": -0.2}], "in_r²SCAN": {"bader_charge_without_and_with_the_hole_e": [-0.47, -0.07], "correction_for_the_hole's_images_already_included_eV": 0.0}}, {"line": "Au 4f7/2", "atom": "Au5", "which_is": "surface Au bonded to 9 Au, and to Cl of the species", "atoms_like_it_with_itself": 3, "bond_lengths_ang": {"Au": "2.80 to 3.19", "species Cl": [2.64]}, "height_over_the_clean_face's_outermost_heavy_atom_ang": 0.0, "binding_energy_eV": {"r²SCAN": 83.53, "RPBE": 83.55, "PBEsol": 83.56}, "shifts": [{"from": "the substrate's own line", "eV": {"r²SCAN": -0.41, "RPBE": -0.39, "PBEsol": -0.38}, "initial-state_part_in_r²SCAN_eV": -0.4, "final-state_part_in_r²SCAN_eV": -0.01}], "in_r²SCAN": {"bader_charge_without_and_with_the_hole_e": [0.08, 0.41], "correction_for_the_hole's_images_already_included_eV": 0.0}}], "agreement_of_the_functionals": {"shifts_whose_sign_they_agree_on": 5, "shifts_whose_sign_they_disagree_on": 0, "their_mean_span": "0.15 eV, or 7% of the shifts' mean size"}, "clean_face's_top_atoms'_binding_energies_in_r²SCAN_eV": ["Au bonded to 9 Au, 0.0 Å deep: 83.49", "Au bonded to 12 Au, 2.4 Å deep: 83.83"], "structure": {"about": "In Å, with z along the outward normal. The atoms with lines are numbered, and the rest of the species and the slab's nearest atoms follow.", "cell_ang": [[11.597, 0.0, 0.0], [-5.799, 10.044, 0.0], [0.0, 0.0, 21.0]], "atoms": ["Si1 0.00 0.00 0.00", "Cl2 -1.43 -5.90 -0.60", "Cl3 -0.95 1.73 0.66", "Au4 0.03 -0.06 -2.36", "Au5 -1.41 -7.75 -2.50", "H -0.76 -1.13 0.58", "H 1.36 0.03 0.58", "Au -3.02 -4.99 -2.48", "Au 0.18 -4.99 -2.49", "Au -1.42 -9.25 -4.86", "Au -2.86 -10.15 -2.47", "Au 0.06 -10.13 -2.47", "Au -1.43 -2.54 -2.53", "Au 1.45 2.46 -2.53", "Au 1.53 -2.54 -2.46", "Au -2.89 -0.05 -2.47", "Au -2.85 -6.74 -4.85", "Au 0.03 -6.74 -4.85", "Au 1.51 -7.60 -2.52", "Au -1.44 2.49 -2.48", "Au -1.39 0.78 -4.84", "Au 0.05 -1.71 -4.86", "Au 1.47 0.77 -4.86"]}, "run_times": ["the ground state of a slab in VASP, in PBEsol and then RPBE and then r²SCAN (69 atoms): 1,785 s on 16 vCPUs (AMD EPYC).", "a core hole of a slab in VASP, in PBEsol and then RPBE and then r²SCAN, 5 runs (69 atoms): 1,684 to 2,316 s each on 16 vCPUs (AMD EPYC, Intel Xeon)."]}